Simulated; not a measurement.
{"defect": "interstitial H", "place": "0.1 Å into the amorphous SiO₂ from interface 1, 4H-SiC(11-20) under SiO₂", "stack": "SiO₂ on 4H-SiC(11-20)", "series": ["interstitial H in a stack of SiO₂ on 4H-SiC(11-20), by its depth at interface 1, 4H-SiC(11-20) under SiO₂"], "model": "The clean cell has 247 atoms and is 10.7 × 10.1 Å in the plane. It repeats 15 Å of 4H-SiC and 11 Å of amorphous SiO₂, with no vacuum. In the plane the 4H-SiC has r²SCAN's lattice constant (a = 3.078 Å). The film is one small, fully bonded network of about 2.2 g/cm³, which stands in for the glass. Interface 1 has seven Si–O, four C–Si and three C–O bonds to the film. Interface 2 has seven Si–O, five C–Si and two C–O bonds to the film. The cell is one of 48 networks that were annealed by switching bonds under a model of springs, with four H atoms on chosen sorts of site. The learned potential PET-MAD relaxed the lowest, and r²SCAN chose among eight for a low energy, a clean gap, a small field in the channel and a usual density. The cell was aged until 47 anneals and pushes with PET-MAD proposed nothing that r²SCAN put 0.01 eV lower. r²SCAN then relaxed its atoms and its period. A real interface has many local structures, and this is only one.", "method": "Plane-wave PAW DFT in our DFT code, with waves that fade out about a cutoff of 510 eV and end at 561, the one k-point (¼, ¼, ¼) and 0.01 eV of Gaussian smearing. The meta-GGA r²SCAN and the screened hybrid HSE06 each relaxed all the atoms, at a fixed lattice. The learned potential PET-MAD, which knows no charge, relaxed 70 starts near this site and proposed 20 forms. Rough neutral single points, and then the relaxed states' orbitals, suggested which charges could be stable with the Fermi level between about -1.6 and 4.7 eV on HSE06's scale below. No charge past ±4 was tried, nor past ±2 in a cell that differs from the clean one only by an O atom or an added H. r²SCAN relaxed the likeliest forms, and some that were built by rule, with the charge +1, 0 or −1. In each charge that it held, it also relaxed any new form among the lowest two that another learned potential found from those forms and 32 or more distortions. That search had two rounds, whose starts and forms are counted together, repeats included. The second had more and other distortions, and handed up to twice as many forms to r²SCAN. HSE06 relaxed the lowest of them and further starts, with the charge +1, 0 or −1. Each charge's lowest state was then solved again, in every functional, with a free spin and a search for lower electronic states. A charge counts only if it stays at the defect. Its periodic images are removed by this study's own solution of Komsa and Pasquarello's model, with a Gaussian charge and a fitted dipole between layers of calculated permittivity, lined up at the far atoms. As a check, HSE06 relaxed each state again in a cell of twice the area, without that search. A layer's band edges are calculated apart, in the same functional on a k-mesh, and lined up by the potential at its inner atoms. They are the bulk material's, and lack a thin layer's confinement, though a monolayer's are those of the lone sheet. A crystal's have r²SCAN's shift from spin–orbit coupling, which nothing else has, and a glass's lie in the tails of its bands. No energy has vibrations or temperature.", "known_errors": "Against 10 measured levels of dangling bonds at Si and SiC under SiO₂, HSE06 was 0.58 eV off on average (28% of the gap). That failed our check, as it did no better between like cases than predicting no change. On Si its +1/0 levels were on average 0.31 eV too low (28%), and its 0/−1 levels 0.13 eV too high (12%). On SiC those of a C adatom over a second-layer C, which may not be the measured centre, were 2.01 eV too high (62%). On the hollow site, which was tried afterwards, its +1/0 level was 0.43 eV too low (13%), and its 0/−1 level 0.92 eV too high (28%). Against 46 measured levels of main-group defects in bulk crystals, placed in the middle of such stacks' channels, HSE06 gave a value for 43, and was 0.13 eV off on average (7% of the gap). That missed our marks, but beat predicting no change between like cases. Against 24 measured levels of transition metals placed likewise, HSE06 was 0.18 eV off on average (13% of the gap). That passed our check. Against 9 measured levels in insulators, which are less surely assigned, HSE06 gave a value for 7, and was 0.54 eV off on average (8% of the insulator's calculated gap), mostly too low. That missed our marks, but beat predicting no change between like cases. Against 36 measured valence offsets at insulators, HSE06 was 0.73 eV off on average (36% of their size), mostly too low. That missed our marks, but beat predicting no change between like cases. HSE06's isotropic hyperfine couplings were a median of 22% from 9 measured ones. That missed our marks, but beat predicting no change between like cases. A 4×4 k-mesh moved r²SCAN's formation energies of seven defects by up to 0.03 eV (about 1%) in a stack on Si that is 12 Å wide, and a Si vacancy's by 0.18 eV (about 5%) in one of 11 Å. The search for forms had one round unless the method says two, and it can miss a lower one, above all in a glass. After one round, a harder search put some charge over 0.1 eV lower in r²SCAN in 18 of 70 random defects, by 0.55 eV on average (19% of those formation energies) and up to 1.3. After two, a third round did so in 8 of 50 others, by 0.47 eV on average (23% of those formation energies) and up to 1.0. A state with fewer than two unpaired electrons had our DFT code's light search for lower electronic states, and its standard one lowered none of 180 such states. In 139 defects, VASP's r²SCAN levels on the same structures differed by 0.02 eV on average (0.8% of the first layer's HSE06 gap).", "notes": ["The defect may have further levels in its own layer's wider gap, since a charge whose orbital lies in the bands of 4H-SiC can't be kept on it here.", "In charge −1 it lies 2.2 Å into the 4H-SiC from interface 1, 4H-SiC(11-20) under SiO₂."], "conventions": "Edges, levels and orbitals count from each functional's own valence edge of 4H-SiC, where that layer comes nearest to the defect. A formation energy has the Fermi level there, and exchanges atoms with H₂ molecules. Atoms keep their numbers in the clean stack. The near atoms' places count from the defect's centre, with z across the layers. Each is at its periodic image nearest that, so a bond may cross the cell's edge. An IAO charge is an atom's charge in our DFT code's intrinsic atomic orbitals. A distortion includes any shift of whole layers against each other, which so small a cell can exaggerate.", "band_edges_eV": {"HSE06": {"4H-SiC": {"valence": 0.0, "conduction": 3.13}, "amorphous SiO₂": {"valence": -2.41, "conduction": 5.07}}, "HISS": {"4H-SiC": {"valence": 0.0, "conduction": 3.67}, "amorphous SiO₂": {"valence": -2.73, "conduction": 5.81}}, "TASK": {"4H-SiC": {"valence": 0.0, "conduction": 2.96}, "amorphous SiO₂": {"valence": -2.23, "conduction": 6.27}}, "r²SCAN": {"4H-SiC": {"valence": 0.0, "conduction": 2.6}, "amorphous SiO₂": {"valence": -2.0, "conduction": 4.36}}, "G₀W₀ from HSE06, in the bulk crystal, on HSE06's scale, with no like correction to the defect's levels": {"known_error": "G₀W₀'s edges aren't shown to be better than the hybrids'. It has no vertex terms or vibrations, its gap of Si is 1.41 eV, or 26% over the 1.12 measured at room temperature, and a start from r²SCAN made seven crystals' gaps 6 to 15% narrower.", "4H-SiC": {"valence": -0.68, "conduction": 3.01}}}, "lowest held charges as the Fermi level rises through the gap of 4H-SiC": {"HSE06": ["+1", "0", "−1"], "HISS": ["+1", "0", "−1"], "TASK": ["+1", "0", "−1"], "r²SCAN": ["+1", "0", "−1"]}, "charge_transition_levels": [{"charges": "+1/0", "eV": {"HSE06": 2.01, "HISS": 2.22, "TASK": 1.67, "r²SCAN": 1.46}, "against 4H-SiC": {"in the gap": ["HSE06", "HISS", "TASK", "r²SCAN"]}, "in_HSE06": {"both_charges_can_be_the_lowest": true, "mass_weighted_distortion_angstrom_root_u": 6.7, "note": "The two charges differ in their bonds, so the distortion and any relaxation energy include that rebonding, which may have a barrier.", "from the edges of 4H-SiC, eV": {"over_valence": 2.01, "under_conduction": 1.13}, "from the edges of amorphous SiO₂, eV": {"over_valence": 4.41, "under_conduction": 3.06}, "at the fixed atoms of charge 0": {"vertical_level_eV": -0.06, "relaxation_energy_eV": 2.07}, "eV in a cell of twice the area": 2.01}}, {"charges": "0/−1", "eV": {"HSE06": 2.36, "HISS": 2.88, "TASK": 2.14, "r²SCAN": 2.1}, "against 4H-SiC": {"in the gap": ["HSE06", "HISS", "TASK", "r²SCAN"]}, "in_HSE06": {"both_charges_can_be_the_lowest": true, "mass_weighted_distortion_angstrom_root_u": 8.7, "note": "The two charges differ in their bonds, so the distortion and any relaxation energy include that rebonding, which may have a barrier.", "from the edges of 4H-SiC, eV": {"over_valence": 2.36, "under_conduction": 0.78}, "from the edges of amorphous SiO₂, eV": {"over_valence": 4.76, "under_conduction": 2.71}, "at the fixed atoms of charge −1": {"vertical_level_eV": 0.4, "relaxation_energy_eV": 1.95}, "eV in a cell of twice the area": 2.35}}], "U = E(q+1) + E(q−1) − 2E(q), in eV, by q": {"0": {"HSE06": 0.35, "HISS": 0.65, "TASK": 0.47, "r²SCAN": 0.64}}, "charge_states": [{"charge": "+1", "formation_energy_eV": {"HSE06": -0.34, "HISS": -0.64, "r²SCAN": 0.09}, "in_HSE06": {"net_spin_moment_mu_B": 0, "atoms": [{"atom": "H248", "bonds_angstrom": {"C146": 1.105}, "iao_charge": 0.26}], "new_bonds_angstrom": {"C146–H248": 1.11}, "largest_move_of_a_host_atom_angstrom": {"within 5 Å": 0.27, "beyond": 0.04}, "included_correction_for_periodic_images_eV": 0.11, "near_atoms_angstrom": {"H248": [-0.18, -0.51, 0.05], "C146": [0.47, -0.14, -0.77], "Si179": [0.29, 1.27, 0.71], "O191": [0.16, 0.36, 2.01], "Si145": [0.46, -2.18, -0.81], "O242": [-0.58, -2.32, 0.43], "Si133": [-0.53, 0.38, -2.36], "O198": [-0.97, 2.2, 0.52], "Si153": [2.32, 0.29, -0.89], "O230": [-2.47, -0.47, 0.47], "O241": [1.58, 2.22, 0.45], "Si185": [-2.21, -2.09, 0.54], "C154": [2.18, 2.14, -0.89], "O213": [3.2, -0.1, 0.44], "C140": [-2.28, -0.28, -2.35], "C134": [-0.56, 2.24, -2.35], "Si159": [-3.2, 0.31, -0.83]}}, "change of HSE06's formation energy in a cell of twice the area, eV": -0.01, "higher_forms_without_the_electronic_search": {"r²SCAN": [{"eV_higher": 0.39, "net_spin_moment_mu_B": 0, "new_bonds_angstrom": {"C130–H248": 1.09, "Si145–H248": 1.81}, "broken_bonds_angstrom": {"C130–Si145": 2.89}}, {"eV_higher": 0.77, "net_spin_moment_mu_B": 0, "new_bonds_angstrom": {"Si133–H248": 1.76, "C146–H248": 1.11, "Si153–H248": 1.78}}, {"eV_higher": 0.97, "net_spin_moment_mu_B": 0, "new_bonds_angstrom": {"Si133–H248": 1.79, "C140–H248": 1.12}}]}}, {"charge": "0", "formation_energy_eV": {"HSE06": 1.67, "HISS": 1.58, "r²SCAN": 1.55}, "in_HSE06": {"net_spin_moment_mu_B": 1, "atoms": [{"atom": "H248", "bonds_angstrom": {"C146": 1.091}, "iao_charge": 0.22}, {"atom": "Si179", "bonds_angstrom": {"O198": 1.607, "O241": 1.622, "O191": 1.659}, "bond_angles_degrees": [103.3, 108.6, 116.2], "iao_charge": 1.36, "iao_charge_in_the_clean_stack": 1.66}, {"atom": "C146", "bonds_angstrom": {"H248": 1.091, "Si153": 1.832, "Si145": 1.851, "Si133": 1.873}, "bond_angles_degrees": [101.6, 108.0, 110.1, 110.6, 111.6, 114.2], "iao_charge": -1.05, "iao_charge_in_the_clean_stack": -1.15}], "new_bonds_angstrom": {"C146–H248": 1.09}, "broken_bonds_angstrom": {"C146–Si179": 3.41}, "largest_move_of_a_host_atom_angstrom": {"within 5 Å": 1.44, "beyond": 0.13}, "hirshfeld_spins": {"Si179": 0.65}, "hyperfine_couplings_MHz": [{"atom": "Si179", "isotope": "Si-29", "isotropic": -1195.9, "principal_values": [-1314.6, -1137.1, -1135.9]}, {"atom": "O241", "isotope": "O-17", "isotropic": -139.4, "principal_values": [-145.8, -137.0, -135.3]}, {"atom": "O198", "isotope": "O-17", "isotropic": -61.2, "principal_values": [-77.6, -53.4, -52.5]}, {"atom": "O191", "isotope": "O-17", "isotropic": -40.6, "principal_values": [-72.5, -25.2, -24.0]}], "localised_orbitals": [{"eV": 0.49, "spin": "up", "filling": 1.0, "share_on_the_near_atoms": 0.86, "largest_shares": {"Si179": 0.57, "O191": 0.11}}], "included_correction_for_periodic_images_eV": 0.0, "near_atoms_angstrom": {"H248": [0.0, 0.0, 0.0], "C146": [0.51, -0.28, -0.92], "O191": [0.26, 0.65, 2.04], "Si145": [0.44, -2.13, -0.83], "O242": [-0.58, -2.32, 0.43], "Si153": [2.24, 0.32, -0.89], "Si133": [-0.5, 0.34, -2.37], "O198": [-0.93, 2.35, 0.54], "O230": [-2.51, -0.46, 0.49], "Si179": [0.4, 2.18, 1.43], "O241": [1.69, 2.45, 0.48], "Si185": [-2.19, -2.07, 0.53], "C154": [2.16, 2.18, -0.87], "O213": [3.18, -0.07, 0.43], "C134": [-0.56, 2.23, -2.35], "C140": [-2.28, -0.28, -2.36], "Si159": [-3.19, 0.31, -0.83]}}, "change of HSE06's formation energy in a cell of twice the area, eV": -0.01, "higher_forms_without_the_electronic_search": {"r²SCAN": [{"eV_higher": 0.75, "net_spin_moment_mu_B": 1, "new_bonds_angstrom": {"C146–H248": 1.08}, "broken_bonds_angstrom": {"Si145–C146": 2.95}}, {"eV_higher": 1.19, "net_spin_moment_mu_B": 1, "new_bonds_angstrom": {"C146–H248": 1.08}, "broken_bonds_angstrom": {"Si145–C146": 2.47}}, {"eV_higher": 1.38, "net_spin_moment_mu_B": 1}, {"eV_higher": 1.51, "net_spin_moment_mu_B": 1, "new_bonds_angstrom": {"Si179–H248": 1.61}}]}}, {"charge": "−1", "formation_energy_eV": {"HSE06": 4.02, "HISS": 4.46, "r²SCAN": 3.65}, "in_HSE06": {"net_spin_moment_mu_B": 0, "atoms": [{"atom": "H248", "bonds_angstrom": {"Si145": 1.677, "Si131": 1.735}, "bond_angles_degrees": [112.1], "iao_charge": -0.29}], "new_bonds_angstrom": {"Si131–H248": 1.74, "Si145–H248": 1.68}, "largest_move_of_a_host_atom_angstrom": {"within 5 Å": 0.15, "beyond": 0.08}, "localised_orbitals": [{"eV": 0.69, "spin": "both", "filling": 1.0, "share_on_the_near_atoms": 0.66, "largest_shares": {"H248": 0.26, "C130": 0.08, "C150": 0.06, "C138": 0.05}}], "included_correction_for_periodic_images_eV": 0.1, "near_atoms_angstrom": {"C146": [0.51, -0.12, -0.8], "Si179": [0.23, 1.06, 0.61], "O191": [0.11, 0.28, 2.01], "Si145": [0.5, -2.03, -0.89], "O242": [-0.56, -2.3, 0.38], "O198": [-1.0, 2.12, 0.53], "Si133": [-0.48, 0.36, -2.33], "Si153": [2.3, 0.32, -0.95], "O230": [-2.5, -0.45, 0.48], "O241": [1.51, 2.13, 0.45], "Si185": [-2.15, -2.06, 0.51], "H248": [1.31, -1.57, -2.28], "C154": [2.17, 2.16, -0.86], "O213": [3.2, -0.09, 0.39], "C140": [-2.26, -0.28, -2.36], "C134": [-0.56, 2.24, -2.35], "Si159": [-3.19, 0.31, -0.84], "Si131": [2.93, -2.2, -2.33]}}, "change of HSE06's formation energy in a cell of twice the area, eV": -0.02, "higher_forms_without_the_electronic_search": {"r²SCAN": [{"eV_higher": 0.19, "net_spin_moment_mu_B": 0, "new_bonds_angstrom": {"Si119–H248": 1.72, "Si151–H248": 1.68}}, {"eV_higher": 0.48, "net_spin_moment_mu_B": 0, "new_bonds_angstrom": {"Si159–H248": 1.71, "Si179–H248": 1.68}}, {"eV_higher": 0.53, "net_spin_moment_mu_B": 0, "new_bonds_angstrom": {"Si121–H248": 1.72, "Si133–H248": 1.78, "Si135–H248": 1.78}}, {"eV_higher": 0.68, "net_spin_moment_mu_B": 0, "new_bonds_angstrom": {"Si139–H248": 1.77, "Si185–H248": 1.58}}, {"eV_higher": 1.07, "net_spin_moment_mu_B": 0, "new_bonds_angstrom": {"Si145–Si149": 2.39, "C146–H248": 1.08}, "broken_bonds_angstrom": {"Si145–C146": 3.08}}, {"eV_higher": 1.44, "net_spin_moment_mu_B": 0, "new_bonds_angstrom": {"C130–H248": 1.08}, "broken_bonds_angstrom": {"C130–Si145": 3.52}}, {"eV_higher": 1.73, "net_spin_moment_mu_B": 0, "new_bonds_angstrom": {"C146–H248": 1.09}, "broken_bonds_angstrom": {"Si133–C146": 3.0}}, {"eV_higher": 2.15, "net_spin_moment_mu_B": 0, "new_bonds_angstrom": {"C146–H248": 1.08}, "broken_bonds_angstrom": {"Si145–C146": 2.54}}]}}], "agreement_of_the_functionals": {"formation_energies_of_one_sign": "2 of 3"}, "run_times": ["r²SCAN relaxation in our DFT code, 32 runs (247 to 248 atoms): 31 to 463 s each on 16 vCPUs (AMD EPYC, AMD EPYC 9755, Intel Xeon, Intel Xeon 6975P-C).", "search of the defect's forms with the learned potential PET-MAD, 2 runs (248 atoms): 372 to 414 s each on 16 vCPUs (AMD EPYC, Intel Xeon).", "r²SCAN single point with a search for lower states in our DFT code, 4 runs (247 to 248 atoms): 78 to 248 s each on 16 vCPUs (AMD EPYC, Intel Xeon).", "r²SCAN rough single points on the proposed forms in our DFT code, 6 runs (248 atoms): 31 to 161 s each on 16 vCPUs (AMD EPYC, Intel Xeon).", "relaxations with a learned potential, and not DFT, 6 runs (248 atoms): 6 to 19 s each on one shared H100.", "HSE06 relaxation in our DFT code, 4 runs (247 to 248 atoms): 183 to 2,116 s each on 16 vCPUs (AMD EPYC, AMD EPYC 9755, Intel Xeon).", "HSE06 single point with a search for lower states in our DFT code (247 atoms): 29 s on one H200.", "HSE06 single point with a search for lower states in our DFT code, 6 runs (248 atoms): 957 to 2,182 s each on 16 vCPUs (AMD EPYC, Intel Xeon, Intel Xeon 6975P-C).", "HISS single point with a search for lower states in our DFT code, 3 runs (248 atoms): 742 to 1,265 s each on 16 vCPUs (AMD EPYC, Intel Xeon 6975P-C).", "HISS single point with a search for lower states in our DFT code (247 atoms): 47 s on one H200.", "TASK single point with a search for lower states in our DFT code, 4 runs (247 to 248 atoms): 69 to 232 s each on 16 vCPUs (AMD EPYC, Intel Xeon).", "HSE06 relaxation in our DFT code, 3 runs (494 to 495 atoms): 346 to 793 s each on 32 vCPUs (AMD EPYC).", "HSE06 relaxation in our DFT code (495 atoms): 58 s on one H100."]}